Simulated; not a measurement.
{"material": "amorphous Si₆₃N₂₇C₁₀ at 2.537 g/cm³", "nominal_atomic_percent": {"C": 10.0, "N": 27.0, "Si": 63.0}, "how_its_cells_were_made": "Learned potentials (NEPs) cooled 6 melts of about 100 atoms (starting temperature 3400 to 3900 K) at 7.4 to 8.5 K/ps, at the stated density. Of several coolings of each, the amorphous one of lowest energy was annealed by the learned potential PET-MAD. The amorphous ones were 2 from NEP89 and 4 from the NEP fitted to PBEsol. VASP, in r²SCAN+rVV10 without spin, then relaxed each glass's atoms at 0 K. Springs hindered gas molecules from forming while it was hot. The density is an input. So fast a quench leaves far more dangling bonds than a real film has, and the composition may really crystallise or unmix.", "cell": "Number 2 of 6. One cell's values scatter about the glass's.", "atoms_in_the_cell": {"C": 10, "N": 28, "Si": 65}, "structure": {"method": "A learned potential's quench, last relaxed in r²SCAN+rVV10 by our DFT code.", "cubic_cell_side_angstrom": 11.523, "positions_angstrom": {"C": [[7.49, 8.91, 8.45], [3.66, 10.99, 2.8], [9.03, 0.77, 1.58], [9.55, 2.82, 11.41], [0.61, 4.52, 10.44], [3.8, 11.1, 9.8], [2.51, 4.52, 7.66], [10.75, 5.11, 6.02], [5.94, 9.01, 1.88], [10.4, 2.14, 5.23]], "N": [[10.92, 9.92, 1.32], [5.78, 9.01, 10.63], [6.61, 2.42, 1.06], [10.08, 5.56, 0.26], [7.64, 4.72, 1.24], [7.19, 5.75, 7.97], [4.9, 2.18, 10.21], [8.5, 9.29, 0.0], [3.16, 1.55, 7.68], [3.98, 5.51, 5.11], [8.42, 7.25, 1.97], [5.03, 4.24, 2.7], [6.42, 0.19, 3.07], [1.62, 3.55, 5.07], [5.59, 0.02, 0.48], [9.24, 7.22, 7.12], [6.57, 11.35, 9.35], [3.82, 1.92, 1.31], [11.26, 0.07, 3.27], [0.18, 6.49, 8.31], [8.75, 9.79, 3.02], [9.5, 4.96, 9.07], [7.04, 4.0, 10.16], [0.36, 2.68, 7.44], [7.77, 6.73, 10.66], [7.62, 2.74, 3.37], [6.22, 7.38, 6.23], [2.17, 2.35, 9.75]], "Si": [[2.17, 2.28, 4.02], [3.43, 6.73, 0.39], [7.25, 2.29, 7.6], [2.39, 8.48, 8.54], [7.91, 8.9, 1.69], [7.76, 3.42, 0.08], [0.69, 1.3, 2.27], [4.73, 8.64, 0.45], [7.85, 5.4, 9.48], [5.32, 5.78, 6.27], [0.61, 6.34, 5.36], [3.87, 10.16, 8.14], [0.04, 3.44, 5.9], [9.14, 5.05, 5.0], [2.76, 0.46, 1.5], [10.22, 5.85, 7.7], [9.29, 0.87, 11.19], [0.91, 9.41, 10.2], [2.43, 4.95, 5.79], [7.33, 4.54, 6.55], [2.78, 0.1, 6.74], [0.02, 0.75, 4.8], [1.41, 5.48, 9.0], [8.48, 6.14, 0.68], [7.46, 1.32, 2.35], [2.81, 10.4, 11.24], [6.37, 8.6, 4.96], [5.39, 10.79, 2.04], [8.83, 10.27, 7.86], [3.51, 3.29, 2.32], [10.6, 1.42, 7.23], [7.43, 8.47, 10.31], [10.3, 4.33, 10.49], [9.32, 3.04, 3.9], [8.78, 8.84, 4.53], [0.66, 7.8, 7.18], [5.5, 10.74, 10.48], [6.01, 11.21, 4.74], [4.29, 5.01, 8.24], [5.18, 1.69, 0.31], [2.3, 5.29, 1.9], [6.65, 3.8, 2.33], [1.43, 2.99, 11.16], [10.18, 10.03, 11.27], [10.1, 8.75, 6.63], [7.53, 7.37, 7.41], [7.41, 0.21, 6.45], [5.76, 3.28, 9.17], [3.32, 6.61, 9.63], [2.83, 9.43, 3.51], [4.24, 5.73, 3.36], [1.36, 7.78, 0.25], [9.95, 10.88, 2.41], [3.54, 1.35, 9.4], [1.96, 2.79, 8.04], [6.25, 10.27, 7.97], [4.99, 8.02, 3.23], [9.29, 6.85, 3.46], [0.49, 11.02, 6.61], [0.28, 5.77, 0.36], [0.71, 8.98, 2.13], [0.08, 7.02, 3.23], [10.18, 2.34, 1.69], [8.11, 0.65, 9.17], [3.69, 0.29, 4.56]]}}, "density": {"method": "It's an input.", "g_per_cm3": 2.54}, "pressure": {"method": "The static pressure at that density, in r²SCAN+rVV10 by our DFT code.", "known_error": "It was within 1.5 GPa of VASP's in 19 films. It depends on the quench, and isn't a prediction of a deposited film's stress.", "gpa": -2.5}, "thermal_conductivity": {"method": "Calculated by the harmonic theory of Allen and Feldman, in r²SCAN+rVV10 without spin, by our plane-wave PAW DFT code. That relaxed the cell's atoms again at its volume, to 0.003 eV/Å, and found its force constants by perturbation theory, at 500 eV and the k-point (¼, ¼, ¼). They were interpolated to 4×4×4 wavevectors. The long-ranged forces of the Born charges are left out in this cell, where the filled and empty levels at that k-point, which may be a defect's, lie within 0.5 eV, and the levels there are smeared by 0.05 eV. A mode's diffusivity sums its couplings to the others by the heat flux, and we gave that sum's delta function a Gaussian's standard deviation of 1.4 meV, which is four spacings of the lower half of the modes. The modes have Bose–Einstein statistics, and the structure is frozen at every temperature. Anharmonicity, the long free paths of sound waves, any electrons' heat and a film's interfaces are left out.", "known_error": "It failed its check, and can read far too low. For 17 films of silicon nitride, silicon and carbon at room temperature, it gave a median 0.7 of the measured value, and 0.4 to 1.0 for eight in ten. It told them apart no better than one constant does. Hydrogenated silicon came out at a third of the measured value, and a bulk diamond-like carbon at under a tenth. Three carbon films read 0.8 to 1.5 at room temperature, and 0.4 to 0.9 at 100 K.", "cautions": ["Some of these results are doubtful; see the notes after them."], "at_300_k_w_per_m_k": 0.819, "along_x_y_and_z_at_300_k_w_per_m_k": [0.804, 0.864, 0.789], "by_temperature_w_per_m_k": {"100 K": 0.397, "150 K": 0.575, "200 K": 0.692, "250 K": 0.768, "300 K": 0.819, "400 K": 0.88, "500 K": 0.913, "600 K": 0.932}, "notes_on_the_results": {"cautions": ["In this cell, halving or doubling the Gaussian changes the value at 100 K by 11%."]}}, "run_times": ["r²SCAN+rVV10 relaxation, perturbation theory and Allen–Feldman sums in our DFT code (103 atoms): 616 s on 16 vCPUs (AMD EPYC)."]}